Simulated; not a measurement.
{"formula": "LaF3", "space_group": "P-3c1", "property": "elastic stiffness", "method": {"name": "r²SCAN, from the stresses under strains of about 1% with the atoms relaxed, at 0 K", "program": "dft", "known_error": "In our tests of r²SCAN on semiconductors and insulators without moments, the bulk modulus was typically 6% from the measured one (167 crystals), and the shear modulus 4%, mostly too high (57)."}, "notes": ["The constants are the independent ones, in Voigt's notation, with x along a and y in the plane of a and b.", "The first three moduli are a polycrystal's, as Hill's means of Reuss's and Voigt's bounds, and they give the sound speeds and the Debye temperature. The hydrostatic bulk modulus is a single crystal's, in the limit of zero pressure. The minimum conductivity is Cahill's estimate of what vibrations alone would carry in the same solid fully disordered, at high temperature, and isn't the crystal's.", "An elastically stable crystal can still have unstable vibrations.", "The remaining notes are on the crystal's structure and ground state.", "The gap of a halide in r²SCAN is typically 25 to 35% too narrow, by our tests."], "structure": {"cell": {"a": 7.184, "c": 7.349}, "sites": [["La", "6f", 0.3419, 0, 0.25], ["F", "2a", 0, 0, 0.25], ["F", "4d", "1/3", "2/3", 0.1828], ["F", "12g", 0.0561, 0.3677, 0.9188]], "relaxed_in": "r²SCAN", "starting_structure": "a measured one from the Crystallography Open Database"}, "values": {"bulk_modulus_GPa": 113, "shear_modulus_GPa": 44.2, "young_modulus_GPa": 117, "poisson_ratio": 0.33, "elastically_stable": true, "elastic_constants_GPa": {"C11": 180, "C12": 89.5, "C13": 63.2, "C33": 224, "C44": 32.3, "C14": -1.9}, "density_g_per_cm3": 5.94, "hydrostatic_bulk_modulus_GPa": 113, "bulk_modulus_bounds_GPa": [113, 113], "shear_modulus_bounds_GPa": [41.9, 46.5], "universal_anisotropy_index": 0.56, "bulk_over_shear_modulus": 2.55, "young_moduli_along_x_y_z_GPa": [130, 130, 194], "linear_compressibilities_along_x_y_z_per_TPa": [3.07, 3.07, 2.74], "longitudinal_sound_speed_km_per_s": 5.38, "transverse_sound_speed_km_per_s": 2.73, "mean_sound_speed_km_per_s": 3.06, "debye_temperature_K": 381, "minimum_lattice_thermal_conductivity_W_per_m_K": 1.1}, "measured": ["Measured: C11 180 GPa (Brillouin scattering).", "Measured: C11 180 GPa (single crystal, 298 K).", "Measured: C12 88 GPa (Brillouin scattering).", "Measured: C12 88 GPa (single crystal, 298 K).", "Measured: C13 59 GPa (single crystal, 298 K).", "Measured: C33 222 GPa (Brillouin scattering).", "Measured: C33 222 GPa (single crystal, 298 K).", "Measured: C44 34 GPa (single crystal, 298 K).", "Measured: C44 34 GPa (Brillouin scattering).", "Measured: Debye temperature 392 K (hexagonal).", "Measured: Poisson's ratio 0.32.", "Measured: Young's modulus 120 GPa.", "Measured: bulk modulus 100 GPa.", "Measured: bulk modulus 104.9 GPa (tysonite).", "Measured: density 5.93 g/cm³.", "Measured: density 5.962 g/cm³ (single crystal, 208 K).", "Measured: density 5.9 g/cm³ (hexagonal, 298 K).", "Measured: shear modulus 46 GPa."], "ground_state": {"method": "r²SCAN", "program": "dft", "energy_above_hull_meV_per_atom": 0, "magnetic_order": "none"}, "run_times": {"this_property": ["r²SCAN relaxation in a fixed cell for the elastic constants, 5 runs (24 atoms, 4×4×4 k-mesh): from 8 s (1 step) to 39 s (4 steps) on 16 vCPUs (AMD EPYC), summing to 2.4 min."]}}